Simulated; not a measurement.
{"formula": "Y2BiPuO8", "space_group": "Cmmm", "property": "relaxed structure and formation energy", "method": {"name": "r²SCAN", "program": "dft", "known_error": "On compounds of Pa to Cm in our tests, with or without rVV10, it missed over 50 measured formation enthalpies by 0.07 to 0.08 eV per atom and 147 volumes by 2.2% on average."}, "notes": ["A learned potential took the relaxation's first steps, and DFT finished it. No distortion of lower symmetry was looked for, except any that an order of spins or orbitals brings, so the crystal may be unstable against one.", "The values with spin–orbit coupling rest on a further run, with no atom moved and the spins started along c. All the others leave it out. With Pa to Cm we haven't tested the coupling's effect on the formation energy against measurement, and it can differ much between functionals and between programs.", "The hull is built from a list of measured and predicted phases of these elements, in the same method. Most of those were relaxed by a learned potential and then loosely by DFT, which in a few left the potential's cell as it was.", "In our tests the cohesive energies of 22 transition metals missed by 0.4 eV per atom on average, and a compound carries its elements' errors in proportion.", "In our tests the cohesive energies of Th to Cm missed by up to 1 eV per atom.", "Without spin–orbit coupling, which lowers free atoms of Tl, Pb, Bi and Po, the cohesive energy is too high.", "The density takes Pu's mass number as 244.", "A label such as O1 counts that element's sites, in the structure's order.", "Our list of phases has no other structure of this formula, so none was compared.", "A partly filled 5f shell has several states in r²SCAN, and a calculation can end in one that is up to 0.1 eV per atom above the lowest, with another gap and another ranking of the magnetic orders.", "The moments on plutonium are the spins alone, without the orbital moment, which opposes the spin and is usually as large or larger. The real moments on plutonium, and their order, may be quite different, or they may vanish.", "Plutonium has no stable isotope, so this crystal is radioactive.", "Its gap is called direct or indirect in the zone of the magnetic cell, which is twice as large as the crystal's primitive cell and folds its bands. r²SCAN puts the filled 5f levels of plutonium too high and the empty ones too low, so the real gap may be much wider than r²SCAN's, as it was by 1.5 to 2 eV in our tests of three dioxides.", "Its two gaps alone don't show whether spin–orbit coupling has inverted the bands.", "With spin–orbit coupling a gap in r²SCAN is usually too narrow, unless the bands are inverted, so it needn't be nearer the real one than the gap without.", "r²SCAN can choose the wrong magnetic order, or give one to a crystal that really has none."], "values": {"formation_energy_eV_per_atom": -2.743, "energy_above_hull_meV_per_atom": 120, "cohesive_energy_eV_per_atom": 5.78, "band_gap_eV": 0.56, "gap_is_direct": true, "least_direct_gap_eV": 0.56, "density_g_per_cm3": 6.98, "volume_Å3_per_atom": 15.05, "magnetic_order": "antiferromagnetic", "kind_of_order_is_decided_in_this_method": true, "net_moment_μB_per_formula_unit": 0.0, "formation_energy_with_spin_orbit_eV_per_atom": -2.75, "band_gap_with_spin_orbit_eV": 0.36, "dimensions_of_bonding": 3, "is_polar": false, "nearest_neighbours_Å": {"Pu–O": 2.0, "Y–O": 2.17, "Bi–O": 2.23}, "neighbours": {"Y": "6 O (2 at 2.17, 2 at 2.29 and 2 at 2.38 Å) [YO₆ octahedron, angles 76 to 101°]", "Bi": "6 O (2 at 2.23 and 4 at 2.40 Å) [BiO₆ octahedron, angles 68 to 112°]", "Pu": "6 O (2 at 2.00 and 4 at 2.03 Å) [PuO₆ octahedron, angles 83 to 97°]", "O1": "2 Y at 2.17 Å and 1 Bi at 2.23 Å", "O2": "1 Pu at 2.00 Å and 2 Y at 2.38 Å", "O3": "1 Pu at 2.03 Å, 1 Y at 2.29 Å and 1 Bi at 2.40 Å"}, "shortest_distances_of_other_pairs_Å": {"Y–Y": 3.42, "Bi–Pu": 3.51, "Y–Bi": 3.95, "Y–Pu": 3.98}, "lowest_mixture_of_other_formulas": [{"formula": "YBiO4", "space_group": "P2/c", "share_of_atoms": 0.5, "formation_energy_eV_per_atom": -2.207, "structure_is_by_analogy": true}, {"formula": "YPuO4", "space_group": "R-3m", "share_of_atoms": 0.5, "formation_energy_eV_per_atom": -3.519, "structure_is_from": "OQMD"}], "energy_above_that_mixture_meV_per_atom": 120}, "structure": {"cell": {"a": 7.112, "b": 7.241, "c": 7.015}, "sites": [["Y", "4k", 0, 0, 0.244], ["Bi", "2b", 0.5, 0, 0], ["Pu", "2c", 0.5, 0, 0.5], ["O", "4g", 0.1871, 0, 0], ["O", "4h", 0.2193, 0, 0.5], ["O", "8n", 0, 0.3142, 0.2831]], "relaxed_in": "r²SCAN", "before_relaxation": {"source": "a calculated one from the Alexandria database", "space_group": "Cmmm", "cell": {"a": 7.203, "b": 7.331, "c": 7.048}, "sites": [["Y", "4k", 0, 0, 0.244], ["Bi", "2b", 0.5, 0, 0], ["Pu", "2c", 0.5, 0, 0.5], ["O", "4g", 0.1869, 0, 0], ["O", "4h", 0.2199, 0, 0.5], ["O", "8n", 0, 0.314, 0.2839]]}}, "notes_on_the_results": {"notes": ["Through its 6 O, Y shares edges with 2 Y, and corners with 4 Bi and 4 Pu. Through its 6 O, Bi shares edges with 2 Pu, and corners with 8 Y. Through its 6 O, Pu shares edges with 2 Bi, and corners with 8 Y.", "The formation energy is relative to hcp Y (ferromagnetic in r²SCAN, unlike the real metal; the moments lower that metal by about 40 meV per Y atom), rhombohedral Bi, distorted δ-Pu (not its usual form, antiferromagnetic in r²SCAN, unlike the real metal) and O₂ molecules."]}, "run_times": {"relaxation_and_ground_state": ["The learned potential PET-OMat, first guess at the structure, which DFT may not use (12 atoms): 11 s on 4 vCPUs (AMD EPYC).", "r²SCAN single point, 8 runs: from 13 s (12 atoms, 72 k-points, light settings) to 72 s (12 atoms, 216 k-points, spin-polarised) on 4 vCPUs (Intel Xeon), summing to 4.7 min.", "r²SCAN single point, 10 runs (spin-polarised): from 16 s (24 atoms, 32 k-points, light settings) to 53 s (24 atoms, 128 k-points) on 16 vCPUs (Intel Xeon), summing to 5.1 min.", "r²SCAN relaxation, 2 runs (spin-polarised): 41 s (12 atoms, 96 k-points, 6 steps) and 57 s (24 atoms, 54 k-points, 5 steps) on 16 vCPUs (Intel Xeon).", "r²SCAN single point with band energies, 3 runs (24 atoms, spin-polarised): from 21 s (32 k-points, bands at 10 k-points) to 2.1 min (128 k-points, bands at 128 k-points) on 16 vCPUs (Intel Xeon), summing to 4.2 min.", "r²SCAN+SOC single point with band energies, 2 runs (24 atoms, 32 k-points): 3.4 min (bands at 10 k-points) and 49 min (with a search for the band edges over many further k-points) on 16 vCPUs (Intel Xeon).", "Together these used 17 vCPU-hours."]}}